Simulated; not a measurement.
{"film": "TiSi2", "face": "C49-TiSi₂(021)", "precursor": "Ti(N(CH3)2)2Cl2", "co_reactants": ["Si2H6"], "about": "A calculated cycle of thermal atomic layer deposition (ALD), in growth on one face of the film itself, so it says nothing of nucleation on another material. Its values are calculated, and use a measurement only where they say so. The precursor and the process may never have been tried, and volatility wasn't calculated. * marks an adsorbed species, (g) a gas and (s) a solid. Formulas show which atoms are joined, and no multiple bonds.", "caveat": "In rev-vdW-DF2's tests of this slab with Cl, CO and an adatom, a finer k-mesh than the energies' moved an energy of adsorption by up to 0.010 eV (0.7%), a wider cell (where the site was the same) by 0.01 eV (0.8%), and more held layers by 0.04 eV (3.3%), where the percentages are of those energies' mean size. By rev-vdW-DF2's static energies this ending would take up more Si even at the film's Si-poor limit, so a lone fragment here binds to a face that would probably be partly covered. The solid TiSi2 of a cycle's reactions is the usual form, against which this one's static energy is -0.015 eV an atom in rev-vdW-DF2. The film is taken to be this form of the crystal, though it may grow in another, or be amorphous.", "series": ["Thermal ALD on C49-TiSi₂(021) with Si2H6, in which the metal's precursor changes", "Thermal ALD on C49-TiSi₂(021) from Ti(N(CH3)2)2Cl2, in which the co-reactant changes", "Thermal ALD from Ti(N(CH3)2)2Cl2 and Si2H6, in which the film or its face changes"], "conditions": "Ti(N(CH3)2)2Cl2 at 10 Pa for 2 s, then Si2H6 at 100 Pa for 10 s, each followed by 5 s in vacuum.", "method": {"slab": "The slab was cut from the crystal at rev-vdW-DF2's lattice (a = 3.537, b = 13.585, c = 3.572 Å), and is 8.6 Å thick, with its lowest 56% of atoms held and Si outermost. In rev-vdW-DF2 it had the lowest surface energy, by only 0.1%, of 34 endings of 9 low-index faces that aren't polar, each in its smallest cell, at chemical potentials midway between those of the film's equilibria with its two neighbouring solids.", "dft": "Plane-wave PAW DFT in our DFT code. Each adsorbed fragment and each step was calculated alone on a slab about 11 to 14 Å wide. Learned potentials proposed poses and paths, and rev-vdW-DF2 gave the structures and the adsorbates' harmonic vibrations. r²SCAN+rVV10, optB88-vdW and RPBE are single points on those. optB88-vdW is close kin to rev-vdW-DF2, so their agreement shows little. RPBE has no dispersion, and can leave a molecule unbound on those structures, which acts as a false barrier to its landing, so its kinetics means little for bulky precursors.", "network": "The steps were listed by rule: the loss of each ligand, the scissions of small fragments, chosen transfers of H and of ligands, and the ways to volatile products. A step outside that list may be faster. A metal complex or silane that any of our cycles doses is taken only in the pose in which it lands, even where a step makes it on the face. Some have a form that is lower by 0.2 to about 2 eV, so such a step can be far too slow. A larger ligand breaks down only by the one or two routes that a rough search with the learned potential PET-MAD found easiest, and takes H in one order. That choice matters: for one Ru precursor, adding other cycles' carbon fragments cut the growth 7 to 600 times, and the precursor's own deposition thousands of times.", "rates": "Harmonic transition-state theory, on the adsorbates' own modes less a saddle's lowest, with those under 50 cm⁻¹ raised to that, and ideal gases with their full entropy. There's no tunnelling, and equivalent paths count once. Diffusion and a molecule's landing in its adsorbed state are assumed to have no barrier. An atom joins or leaves a solid, with no barrier, as a bare adatom. On a flat face a lone one usually lies well above the solid, so the last ligand may leave more easily at a real step or island. A metal atom can also do so with one of the face's O, as at a kink, and in a further run with one halogen. Either can give etching, which may or may not be real. Where DFT's layers of a compound film's own elements, or of Al or Zn, gather into islands, atoms also pass straight between those and the solids, which can speed etching as well as growth, though a step's values are a lone adatom's. Other atoms first have to leave theirs.", "simulation": "Our own mean-field rate equations, with 15 sites a nm² and nothing fitted to measurements, ran from the clean face for up to 100 cycles. Residues can go on building up for thousands, so even a growth that isn't marked as still changing may later fall, or stop. By-products never return, one with a metal, Si or B but no C or H leaves no faster than its vapour pressure in that functional allows (where it isn't also a reactant, and the calculated solids and 100 Pa of O2 can make it up; RPBE's is often many powers of ten above the others', and can give false etching), and the face keeps its structure. In a cycle, residues stay on top and block the face, and a solid that their chemical potentials favour is only noted. The precursor was also run by itself, on the steps that all its cycles on this face share, and once more with its metal's carbides, nitrides, oxides and phosphides free to grow and one atomic layer of the film within reach. Any carbon of its own can also become graphite, with no barrier, in a third such run, and in no other. In those three its own O, and its N except on a nitride, are crowded as its other fragments are. No other solid has a surface of its own, so the model can miss the growth of an oxide that ends a real window. The cycles ended sooner only where they repeated exactly, or were very slow to integrate. Any others are marked as still changing if their deposit varied by over 5% plus 0.005 atoms a nm² in the last 30, unless they swing. A swing's mean can depend on the time steps. The metal and each calculated compound of the film's two elements can grow, with no barrier to nucleation or to mixing, though a bare metal atom reaches a compound only through its pure solid, and one atomic layer of the earlier film can react in each cycle, or in the whole of a reactant's run by itself. Many windows rest on that depth. Si or B that nothing takes up stays adsorbed, so its dose limits itself by assumption. Bare foreign adatoms that are under 1e-20 a site name no solid, unless the face also holds islands of them, or bare carbon chains.", "crowding": "A fragment's binding weakens as in DFT's layers of it, or of one with the same two or more atoms other than H, and steeply beyond the densest, which a small cell can make too sharp for a large ligand. Any other, and NH3, is raised by the layer's spreading pressure times its van der Waals footprint, and if it's volatile by at most its binding. Any attraction in DFT's layers is left out, unless single atoms gather into islands. A gas with a calculated vapour pressure counts as volatile above 1e-4 Pa, a sharp switch that can itself start or stop the growth. Only this cycle's own layers lend their curves, so another cycle on this face may crowd the same fragment differently. A molecule that may lie on top of the layer takes almost no room, so one that evaporates slowly can pile up past a layer. A metal complex's saddle is raised as its reactants are, and any other by the mean of its two sides. There are no hydrogen bonds between unlike species, so NH3 and H2O are hindered too much. In 5678 of our rev-vdW-DF2 calculations of a fragment or a saddle in a layer of another, made after this rule was chosen, the mean rise was 0.52 eV, and 0.80 eV by this rule, whose mean error was 0.50 eV (77% of the rises' mean size). 40% of those layers were of O, CO, Cl or F, and 75% on pure metals. A full layer can jam, since a step's products need their whole size in it, which can give a false lack of growth. Growth can be very sensitive to those sizes: making one residue 7% smaller cut one cycle's a hundredfold, and giving fragments that differ only in H their own sizes, in place of one, moved some onsets by over 200 K, in several functionals alike. The model also assumes that H crowds only H, that bare metal atoms crowd only each other, that a co-reactant's own O, N, halogen, Si, B, Al or Zn species crowd only each other (but for O beside a halide or oxide precursor), and that all the rest crowd each other. In DFT's layers those groups do crowd each other. The assumption stands in for a real layer's defects and for reactions on top of it, so the groups' amounts can add up to more than a real face holds. One further run has a single group. Where a layer was calculated in two cells, and its lone fragment binds more strongly in the wider one than in the narrower, that gain is left out, as is any smaller repulsion."}, "checks_against_measurements": ["This model missed our pass mark against published processes (70% of each outcome right, and temperatures within 50 K, better than guessing their median and 75% in order). So did an earlier version, whose cases guided its changes. It ran at its own doses, on flat faces, and is fitted to no case, but wasn't built blind to any. Growth counted, self-limited or not, at any temperature that the paper tried, unless one foreign solid stayed favoured. The figures are rev-vdW-DF2's. Its new cases are too few for a pass. Of 6 processes that grew the metal, it grew it in 3, but all of those are just old cases with one more dose. In 6 that grew an oxide or a nitride, it grew no metal, but nothing else either. For 7 precursors, its temperatures of decomposition were a mean 219 K from the published ones (42% of the absolute temperature; +162 K with its sign), or 120 K (23%; +40 K) if their carbon can become graphite, against 85 K for guessing their median. Many of the published ones are only upper bounds, and one is disputed. On the old cases, which are no test of the changes, it grew the metal in 19 of the 24 that did (RPBE in 4, and rev-vdW-DF2 in 2 if every adsorbate crowds every other), and wrongly in 3 of the 11 that didn't. It was off by 78 K (16%; +58 K) in 18 lowest reported temperatures of growth, against 47 K for guessing, and by 267 K (50%; +255 K) in 8 of decomposition, or 126 K (24%; +37 K) with graphite, against 86 K. Temperatures outside 50 to 650 °C count as those ends, and without graphite 9 of the 15 precursors didn't decompose below 650 °C. Most of the processes that grew the metal burn the ligands of Ru, Rh or Ir, and none confirms the model's growth from a chloride, or of a silicide or an aluminide.", "The model also missed our pass mark on published processes for Co, Cu, Ni, Pt, W and four nitrides, with no silicide or aluminide among them. They were listed beforehand, but the model was then changed after runs on closely related cycles, and a few weren't calculated. In rev-vdW-DF2 it grew the metal in 13 of 15 that did (7 if every adsorbate crowds every other, and 4 in RPBE), though two of those were only a Cu precursor's own decomposition. The count stayed at 13 until more of nitrogen's steps were added, which made it 14, but that came after these results had been seen, so the gain is no test. It grew the metal in just 2 of 12 more that had been set aside as poorer tests. It grew a conducting nitride in 2 of 10 that did, and only from 450 °C. Of 28 that gave an oxide, another nitride or nothing, it wrongly grew the conductor in 11 (4 with that crowding), and nothing in 14. With O₂ or O₃ as the only co-reactant, all 12 processes of Co, Cu, Ni and W really gave oxides, but it gave the metal in 7. It was off by a mean 122 K (23% of the absolute temperature; +89 K with its sign) in 11 lowest reported temperatures of growth, most of all on the nitrides, against 79 K for guessing their median. In 11 temperatures of decomposition, many only bounds and none on Cu or Ni, it was off by 264 K (51%; +264 K), or 135 K (26%; +84 K) with graphite, against 66 K. Those figures count as 650 °C the 2 that didn't grow below that, and the 7 that didn't decompose (1 with graphite).", "Against the tabulated enthalpies of 26 whole reactions of 12 precursors (halides, carbonyls and RuO₄), for each molecule of precursor, the mean absolute error was 1.57 eV (47% of the mean size) in rev-vdW-DF2, 1.59 (47%) in r²SCAN+rVV10, 1.94 (57%) in optB88-vdW and 1.76 (52%) in RPBE. Every one was too far uphill in every method, so the methods' spread doesn't show this error. VASP repeated three of them in all but RPBE, and was a further 0.05 to 0.36 eV uphill (2% to 13% of the error). In rev-vdW-DF2, 93 differences between them of over 0.3 eV (5.1 on average) were 15% off, and 95% had the right sign. So rev-vdW-DF2 missed our pass mark (0.5 eV and 15%). For 3 that burn two precursors' ligands, the mean absolute error was 5.53 eV (8.9% of the mean size) in rev-vdW-DF2, 4.46 (7.1%) in r²SCAN+rVV10, 5.67 (9.1%) in optB88-vdW and 4.88 (7.8%) in RPBE. So rev-vdW-DF2 missed our pass mark (the same).", "Against 15 barriers of small molecules on Ru, Rh, Ir and NiAl, derived from measurements (three are those of functionals that match molecular beams, one of them RPBE), the mean absolute error was 0.41 eV (46% of the mean size) in rev-vdW-DF2, 0.50 (55%) in r²SCAN+rVV10, 0.35 (39%) in optB88-vdW and 0.16 (18%) in RPBE. On average rev-vdW-DF2 put the 7 from the gas 0.56 eV (77%) too low, the 5 splittings on the surface 0.29 eV (31%) too low and the 3 recombinations 0.28 eV (22%) too high. In rev-vdW-DF2, 29 differences between them of over 0.2 eV (0.87 on average) were 58% off, and 86% had the right sign. So rev-vdW-DF2 missed our pass mark (0.2 eV and 25%, with differences under 50% off and 85% right in sign). RPBE met it. Trends between faces are barely tested. No measured case had a halogen, a precursor or a large ligand, or was on Mo or a silicide.", "Against 9 binding energies of H, O and small molecules on Ru, Rh and Ir, derived from measurements, the mean absolute error was 0.33 eV (29% of the mean size) in rev-vdW-DF2, 0.49 (43%) in r²SCAN+rVV10, 0.33 (29%) in optB88-vdW and 0.29 (25%) in RPBE. In rev-vdW-DF2, all of them were too strong. RPBE's error is mostly that of NH₃ and two alkanes, which it binds too weakly or not at all. In rev-vdW-DF2, 7 differences between them of over 0.2 eV (0.61 on average) were 25% off, and 100% had the right sign. So rev-vdW-DF2 missed our pass mark (0.2 eV and 25%, with differences under 50% off and 85% right in sign). Trends between faces are barely tested. No measured case had a halogen, a precursor or a large ligand, or was on Mo or a compound."], "this_network": {"fragments": 78, "steps": {"with a saddle": 124, "with no saddle on their lowest proposed path": 3, "with an estimated top": 2, "dropped, since a fragment of theirs falls apart by itself": 1}, "layers": 18}, "how_steps_are_given": "Each functional's list is the reaction energy and the barrier (electronic, in eV), and log10 of the rate constant per second at 200, 300 and 400 °C. All are for the bare face, and count from reactants that lie apart, so crowding changes them. A rate is the constant times each reactant's coverage, and a landing's is for one site at its dose's pressure. The bonds and the prefactor are rev-vdW-DF2's, and the prefactor goes with the electronic barrier at 300 °C. The lists of fastest steps rank only scissions, chosen transfers and desorption, and not additions or most other reverse steps, which may be faster.", "cycle": {"simulation": "rev-vdW-DF2's at 400 °C", "outcome": "self-limited growth, with solid Si3N4 favoured; the precursor by itself deposits more if its residues can form TiC", "its last cycle's balance for each Ti atom, to two figures, without traces but with side reactions, which an endless supply of gas can make huge": "Ti(N(CH3)2)2Cl2(g) + 1.5 Si2H6(g) → TiSi2(s) + 2 CH3NCH2(g) + SiCl2(g) + 5.5 H2(g)", "route": "One closed route along that cycle's net flows, for one unit of TiSi2. Others run beside it, so its net reaction needn't be the balance.", "net": {"reaction": "Ti(N(CH3)2)2Cl2(g) + 3/2 Si2H6(g) → TiSi2(s) + 2 CH3NCH2(g) + SiCl2(g) + 11/2 H2(g)", "electronic energy, and free energy at 200, 300 and 400 °C with each gas at 1 bar, in eV": {"rev-vdW-DF2": [3.73, -0.24, -0.95, -1.67], "r²SCAN+rVV10": [4.53, 0.56, -0.15, -0.86], "optB88-vdW": [4.22, 0.25, -0.46, -1.18], "RPBE": [3.77, -0.2, -0.91, -1.63]}, "agreement": "The functionals agree on the sign at 300 °C, where they differ by up to 0.80 eV, or 130% of its mean size.", "by_other_methods": {"about": "Enthalpy at 298 K, partly from measurement. The gases and the solid's free atoms are in each method, in Gaussians, with rev-vdW-DF2's vibrations. The atoms condense by their elements' measured enthalpies of sublimation (CRC Handbook, 2000), and a compound forms from its elements in rev-vdW-DF2. It has no spin–orbit coupling, whose lowering of a heavy atom would put deposition further downhill. No rate or simulation uses it. Against the tabulated enthalpies of 12 reductions of gaseous halides and oxides by H₂, the mean absolute error was 0.46 eV (20% of the mean size) in ωB97M-V, 0.55 (23%) in ωB97M(2) and 0.35 (15%) in CCSD(T). So ωB97M-V missed our pass mark (0.5 eV and 15%). On the 26 reactions by which the slabs' methods were checked, the mean absolute error was 0.72 eV (21% of the mean size) in ωB97M-V, 0.85 (25%) in ωB97M(2) and 0.32 (9.4%) in CCSD(T). On the 3 that burn ligands, the mean absolute error was 1.68 eV (2.7% of the mean size) in ωB97M-V, 1.68 (2.7%) in ωB97M(2) and 0.32 (2.1%) in CCSD(T) (on the 1 that gave a value). No scored case had Rh or Ir.", "enthalpy_at_25_°C_eV": {"CCSD(T)": 3.11, "ωB97M-V": 2.58, "ωB97M(2)": 3.09}}}, "doses": [{"dose": "Ti(N(CH3)2)2Cl2", "sum": "Ti(N(CH3)2)2Cl2(g) + 3 Si* → TiSi2(s) + 2 CH3NCH2(g) + SiCl2(g) + H2(g)", "steps": [{"step": "Ti(N(CH3)2)2Cl2(g) → Ti(N(CH3)2)2Cl2*", "rev-vdW-DF2": [-1.69, 0.0, 3.7, 3.7, 3.7], "r²SCAN+rVV10": [-1.89, 0.0, 3.7, 3.7, 3.7], "optB88-vdW": [-1.66, 0.0, 3.7, 3.7, 3.7], "RPBE": [0.32, 0.32, -8.6, -7.8, -7.1]}, {"step": "Ti(N(CH3)2)2Cl2* → Ti(N(CH3)2)2Cl* + Cl*", "note": "Its lowest proposed path had no saddle. Any further barrier is the height of a pose on that path over the lowest one.", "rev-vdW-DF2": [-0.4, 10.8, 11.0, 11.2], "r²SCAN+rVV10": [-0.47, 0.03, 11.9, 11.9, 12.0], "optB88-vdW": [-0.37, 10.8, 11.0, 11.2], "RPBE": [-0.34, 0.27, 9.3, 9.8, 10.2], "log10_prefactor": 12.2}, {"step": "Ti(N(CH3)2)2Cl* → Ti(N(CH3)2)Cl* + N(CH3)2*", "rev-vdW-DF2": [-0.55, 0.1, 12.1, 12.3, 12.4], "r²SCAN+rVV10": [-0.56, 0.1, 12.0, 12.2, 12.3], "optB88-vdW": [-0.48, 0.1, 12.0, 12.2, 12.3], "RPBE": [-0.43, 0.02, 12.8, 12.9, 12.9], "bonds_at_the_saddle": "Ti–N 2.88 Å", "log10_prefactor": 13.1}, {"step": "Ti(N(CH3)2)Cl* → TiCl* + N(CH3)2*", "rev-vdW-DF2": [-0.22, 0.29, 10.2, 10.7, 11.1], "r²SCAN+rVV10": [-0.21, 0.31, 9.9, 10.5, 10.9], "optB88-vdW": [-0.2, 0.27, 10.4, 10.9, 11.2], "RPBE": [-0.23, 0.0, 13.0, 13.1, 13.1], "bonds_at_the_saddle": "Ti–N 3.05 Å", "log10_prefactor": 13.3}, {"step": "N(CH3)2* → CH3NCH2* + H*", "times": "2", "rev-vdW-DF2": [0.35, 1.37, -0.1, 2.2, 3.8], "r²SCAN+rVV10": [0.28, 1.45, -0.9, 1.5, 3.2], "optB88-vdW": [0.37, 1.43, -0.6, 1.8, 3.4], "RPBE": [0.43, 1.5, -1.4, 1.1, 2.9], "bonds_at_the_saddle": "C–H 1.55 Å", "log10_prefactor": 14.3}, {"step": "CH3NCH2* → CH3NCH2(g)", "times": "2", "rev-vdW-DF2": [1.69, 1.69, 0.9, 3.8, 5.9], "r²SCAN+rVV10": [1.88, 1.88, -1.1, 2.2, 4.5], "optB88-vdW": [1.67, 1.67, 1.1, 4.0, 6.1], "RPBE": [0.7, 0.7, 11.4, 12.5, 13.1], "log10_prefactor": 18.7}, {"step": "TiCl* → Ti* + Cl*", "rev-vdW-DF2": [0.67, 1.21, -0.9, 1.4, 2.9], "r²SCAN+rVV10": [0.66, 1.35, -2.4, 0.1, 1.9], "optB88-vdW": [0.74, 1.2, -0.8, 1.4, 3.0], "RPBE": [0.89, 1.53, -4.3, -1.5, 0.5], "bonds_at_the_saddle": "Ti–Cl 2.95 Å", "log10_prefactor": 12.0}, {"step": "Cl* + Si* → SiCl*", "rev-vdW-DF2": [0.18, 0.89, 3.2, 4.9, 6.0], "r²SCAN+rVV10": [0.22, 1.03, 1.7, 3.6, 4.9], "optB88-vdW": [0.23, 0.97, 2.3, 4.1, 5.4], "RPBE": [-0.05, 0.72, 5.0, 6.3, 7.2], "bonds_at_the_saddle": "Si–Cl 2.57 Å", "log10_prefactor": 12.7}, {"step": "SiCl* + Cl* → SiCl2*", "rev-vdW-DF2": [0.72, 1.12, 0.7, 2.8, 4.3], "r²SCAN+rVV10": [0.73, 1.32, -1.5, 1.0, 2.7], "optB88-vdW": [0.6, 1.06, 1.4, 3.3, 4.7], "RPBE": [0.56, 1.22, -0.4, 1.9, 3.5], "bonds_at_the_saddle": "Si–Cl 2.38 Å", "log10_prefactor": 12.6}, {"step": "SiCl2* → SiCl2(g)", "rev-vdW-DF2": [2.13, 2.13, -4.8, -1.1, 1.5], "r²SCAN+rVV10": [2.53, 2.53, -9.1, -4.6, -1.5], "optB88-vdW": [2.08, 2.08, -4.3, -0.7, 1.9], "RPBE": [1.49, 1.49, 2.0, 4.5, 6.3], "log10_prefactor": 17.6}, {"step": "2 H* → H2*", "note": "Its top is the highest of several saddles.", "rev-vdW-DF2": [0.77, 0.95, 3.6, 5.5, 6.8], "r²SCAN+rVV10": [0.99, 1.16, 1.5, 3.7, 5.3], "optB88-vdW": [0.72, 0.92, 4.0, 5.9, 7.1], "RPBE": [0.57, 0.84, 4.9, 6.5, 7.7], "bonds_at_the_saddle": "H–H 0.77 Å", "log10_prefactor": 13.9}, {"step": "H2* → H2(g)", "rev-vdW-DF2": [0.05, 0.05, 11.1, 11.0, 11.0], "r²SCAN+rVV10": [0.04, 0.04, 11.2, 11.1, 11.0], "optB88-vdW": [0.06, 0.06, 11.0, 10.9, 10.9], "RPBE": [-0.01, 0.0, 11.7, 11.5, 11.4], "log10_prefactor": 11.5}, {"step": "Ti* → Ti(s)", "reaction_energy_eV": {"rev-vdW-DF2": 0.47, "r²SCAN+rVV10": 0.6, "optB88-vdW": 0.43, "RPBE": 0.49}}, {"step": "1/2 Ti(s) + Si* → 1/2 TiSi2(s)", "times": "2", "reaction_energy_eV": {"rev-vdW-DF2": -0.81, "r²SCAN+rVV10": -0.82, "optB88-vdW": -0.71, "RPBE": -0.78}}]}, {"dose": "Si2H6", "sum": "3/2 Si2H6(g) → 9/2 H2(g) + 3 Si*", "steps": [{"step": "Si2H6(g) → Si2H6*", "times": "3/2", "rev-vdW-DF2": [-0.37, 0.0, 5.0, 5.0, 4.8], "r²SCAN+rVV10": [-0.34, 0.0, 5.0, 4.9, 4.6], "optB88-vdW": [-0.39, 0.0, 5.0, 5.0, 4.9], "RPBE": [0.39, 0.39, -2.4, -1.5, -0.8]}, {"step": "Si2H6* → SiH3SiH2* + H*", "times": "3/2", "rev-vdW-DF2": [-1.21, 0.08, 12.4, 12.4, 12.5], "r²SCAN+rVV10": [-1.38, 0.04, 12.8, 12.7, 12.7], "optB88-vdW": [-1.03, 0.14, 11.7, 11.9, 12.0], "RPBE": [-0.91, 11.9, 12.0, 12.1], "bonds_at_the_saddle": "Si–H 1.81 Å", "log10_prefactor": 13.1}, {"step": "SiH3SiH2* → SiH2* + SiH3*", "times": "3/2", "rev-vdW-DF2": [-0.47, 0.45, 8.5, 9.3, 9.8], "r²SCAN+rVV10": [-0.65, 0.5, 7.9, 8.8, 9.4], "optB88-vdW": [-0.47, 0.59, 7.0, 8.1, 8.8], "RPBE": [-0.43, 0.47, 8.3, 9.1, 9.7], "bonds_at_the_saddle": "Si–Si 2.65 Å", "log10_prefactor": 13.2}, {"step": "SiH3* → SiH2* + H*", "times": "3/2", "rev-vdW-DF2": [-0.03, 0.55, 7.9, 8.8, 9.4], "r²SCAN+rVV10": [-0.17, 0.63, 7.0, 8.1, 8.9], "optB88-vdW": [0.05, 0.58, 7.6, 8.6, 9.2], "RPBE": [0.04, 0.59, 7.4, 8.4, 9.1], "bonds_at_the_saddle": "Si–H 2.31 Å", "log10_prefactor": 13.6}, {"step": "SiH2* → SiH* + H*", "times": "3", "rev-vdW-DF2": [-0.49, 0.2, 11.7, 12.0, 12.3], "r²SCAN+rVV10": [-0.51, 0.33, 10.4, 10.9, 11.3], "optB88-vdW": [-0.42, 0.29, 10.8, 11.3, 11.6], "RPBE": [-0.53, 0.17, 12.0, 12.3, 12.5], "bonds_at_the_saddle": "Si–H 2.15 Å", "log10_prefactor": 13.8}, {"step": "SiH* → Si* + H*", "times": "3", "rev-vdW-DF2": [0.02, 0.42, 8.8, 9.5, 10.0], "r²SCAN+rVV10": [-0.03, 0.46, 8.4, 9.2, 9.7], "optB88-vdW": [-0.03, 0.39, 9.2, 9.8, 10.2], "RPBE": [0.08, 0.49, 8.1, 8.9, 9.5], "bonds_at_the_saddle": "Si–H 2.14 Å", "log10_prefactor": 13.2}, {"step": "2 H* → H2*", "times": "9/2", "values": "as above"}, {"step": "H2* → H2(g)", "times": "9/2", "values": "as above"}]}]}, "competing_reactions": {"fastest_steps_of_each_reactant_and_ligand": {"Ti(N(CH3)2)2Cl2*": [{"step": "Ti(N(CH3)2)2Cl2* → Ti(N(CH3)2)2Cl* + Cl*", "values": "as above"}, {"step": "Ti(N(CH3)2)2Cl2* → Ti(N(CH3)2)Cl2* + N(CH3)2*", "rev-vdW-DF2": [-0.36, 0.43, 8.3, 9.1, 9.7], "r²SCAN+rVV10": [-0.37, 0.46, 7.9, 8.8, 9.4], "optB88-vdW": [-0.39, 0.38, 8.8, 9.5, 10.0], "RPBE": [-0.53, 0.41, 8.5, 9.3, 9.8], "bonds_at_the_saddle": "Ti–N 3.33 Å", "log10_prefactor": 12.9}, {"step": "Ti(N(CH3)2)2Cl2* + Si* → Ti(N(CH3)2)2Cl* + SiCl*", "rev-vdW-DF2": [-0.22, 0.52, 6.4, 7.3, 8.0], "r²SCAN+rVV10": [-0.25, 0.61, 5.5, 6.6, 7.4], "optB88-vdW": [-0.14, 0.58, 5.8, 6.9, 7.6], "RPBE": [-0.39, 0.55, 6.2, 7.2, 7.9], "bonds_at_the_saddle": "Ti–Cl 2.37 Å, Cl–Si 2.78 Å", "log10_prefactor": 12.0}, {"step": "Ti(N(CH3)2)2Cl2* → Ti(N(CH3)2)2Cl2(g)", "rev-vdW-DF2": [1.69, 1.69, 4.0, 6.9, 8.9], "r²SCAN+rVV10": [1.89, 1.89, 1.8, 5.1, 7.4], "optB88-vdW": [1.66, 1.66, 4.2, 7.1, 9.1], "RPBE": [-0.32, 0.0, 13.0, 13.1, 13.1], "log10_prefactor": 21.7}], "Si2H6*": [{"step": "Si2H6* → Si2H6(g)", "rev-vdW-DF2": [0.37, 0.37, 12.3, 12.9, 13.1], "r²SCAN+rVV10": [0.34, 0.34, 12.7, 13.1, 13.1], "optB88-vdW": [0.39, 0.39, 12.2, 12.8, 13.1], "RPBE": [-0.39, 0.0, 13.0, 13.1, 13.1], "log10_prefactor": 16.2}, {"step": "Si2H6* → SiH3SiH2* + H*", "values": "as above"}, {"step": "Si2H6* → 2 SiH3*", "note": "Its top isn't a converged saddle, but is held where a learned potential's was. In DFT further bonds parted beyond its top.", "rev-vdW-DF2": [-1.65, 0.16, 10.6, 10.8, 11.1], "r²SCAN+rVV10": [-1.87, 0.18, 10.4, 10.7, 10.9], "optB88-vdW": [-1.55, 0.17, 10.5, 10.8, 11.0], "RPBE": [-1.39, 0.16, 10.6, 10.9, 11.1], "log10_prefactor": 12.3}], "N(CH3)2*": [{"step": "N(CH3)2* → CH3NCH2* + H*", "values": "as above"}]}, "the_precursor_alone": {"about": "One dose and purge of the precursor on the clean face at 400 °C, in rev-vdW-DF2's simulation.", "gases_given_off_less_taken_up_per_nm2": {"H2(g)": 6.6, "CH3NCH2(g)": 6.5, "Ti(N(CH3)2)2Cl2(g)": -3.8, "TiCl4(g)": 1.6, "TiCl3(g)": 0.18}, "left_on_each_nm2": {"Si*": 3.5, "C*": 2.3, "N*": 1.1, "TiCl*": 0.43}, "one_of_its_routes": "1/2 TiSi2(s) + Ti(N(CH3)2)2Cl2(g) → TiSi(s) + 1/2 TiCl4(g) + 2 CH3NCH2(g) + H2(g)", "steps": [{"step": "Ti(N(CH3)2)2Cl2(g) → Ti(N(CH3)2)2Cl2*", "values": "as above"}, {"step": "Ti(N(CH3)2)2Cl2* → Ti(N(CH3)2)2Cl* + Cl*", "values": "as above"}, {"step": "Ti(N(CH3)2)2Cl* → Ti(N(CH3)2)Cl* + N(CH3)2*", "values": "as above"}, {"step": "Ti(N(CH3)2)Cl* → Ti(N(CH3)2)* + Cl*", "rev-vdW-DF2": [0.22, 0.81, 5.2, 6.7, 7.7], "r²SCAN+rVV10": [0.25, 0.78, 5.6, 7.0, 8.0], "optB88-vdW": [0.25, 0.8, 5.4, 6.8, 7.8], "RPBE": [-0.03, 0.37, 10.0, 10.6, 11.1], "bonds_at_the_saddle": "Ti–Cl 3.12 Å", "log10_prefactor": 13.9}, {"step": "Ti(N(CH3)2)* → Ti(CH3NCH2)* + H*", "rev-vdW-DF2": [0.18, 0.99, 3.2, 4.8, 5.9], "r²SCAN+rVV10": [0.11, 1.05, 2.6, 4.3, 5.5], "optB88-vdW": [0.24, 1.05, 2.6, 4.3, 5.5], "RPBE": [0.33, 1.19, 1.1, 3.1, 4.5], "bonds_at_the_saddle": "C–H 1.79 Å", "log10_prefactor": 13.5}, {"step": "Ti(CH3NCH2)* → Ti* + CH3NCH2*", "rev-vdW-DF2": [0.4, 1.19, -0.5, 1.7, 3.2], "r²SCAN+rVV10": [0.37, 1.26, -1.2, 1.1, 2.8], "optB88-vdW": [0.44, 1.19, -0.5, 1.7, 3.2], "RPBE": [0.78, 1.58, -4.7, -1.7, 0.3], "bonds_at_the_saddle": "Ti–N 2.53 Å", "log10_prefactor": 12.2}, {"step": "N(CH3)2* → CH3NCH2* + H*", "values": "as above"}, {"step": "CH3NCH2* → CH3NCH2(g)", "times": "2", "values": "as above"}, {"step": "Ti* + Cl* → TiCl*", "times": "1/2", "rev-vdW-DF2": [-0.67, 0.54, 7.0, 8.0, 8.7], "r²SCAN+rVV10": [-0.66, 0.69, 5.4, 6.7, 7.6], "optB88-vdW": [-0.74, 0.46, 7.9, 8.7, 9.3], "RPBE": [-0.89, 0.64, 5.9, 7.1, 7.9], "bonds_at_the_saddle": "Ti–Cl 2.95 Å", "log10_prefactor": 12.8}, {"step": "TiCl* + Cl* → TiCl2*", "times": "1/2", "rev-vdW-DF2": [0.32, 0.61, 6.3, 7.5, 8.2], "r²SCAN+rVV10": [0.4, 0.54, 7.1, 8.1, 8.8], "optB88-vdW": [0.3, 0.57, 6.8, 7.8, 8.6], "RPBE": [0.35, 0.37, 8.9, 9.6, 10.1], "bonds_at_the_saddle": "Ti–Cl 3.16 Å", "log10_prefactor": 12.8}, {"step": "TiCl2* + Cl* → TiCl3*", "times": "1/2", "rev-vdW-DF2": [0.18, 0.63, 5.9, 7.1, 7.9], "r²SCAN+rVV10": [0.18, 0.71, 5.0, 6.3, 7.3], "optB88-vdW": [0.02, 0.45, 7.8, 8.6, 9.2], "RPBE": [0.4, 0.49, 7.4, 8.3, 9.0], "bonds_at_the_saddle": "Ti–Cl 3.35 Å", "log10_prefactor": 12.6}, {"step": "TiCl3* + Cl* → TiCl4*", "times": "1/2", "rev-vdW-DF2": [1.39, 1.39, -0.5, 2.0, 3.7], "r²SCAN+rVV10": [1.55, 1.55, -1.8, 0.9, 2.8], "optB88-vdW": [1.29, 1.31, -0.1, 2.3, 4.0], "RPBE": [0.34, 0.88, 4.5, 6.1, 7.2], "bonds_at_the_saddle": "Ti–Cl 2.37 Å", "log10_prefactor": 14.3}, {"step": "TiCl4* → TiCl4(g)", "times": "1/2", "rev-vdW-DF2": [0.44, 0.44, 11.6, 12.2, 12.6], "r²SCAN+rVV10": [0.45, 0.45, 11.5, 12.1, 12.5], "optB88-vdW": [0.56, 0.56, 10.3, 11.2, 11.7], "RPBE": [-0.24, 0.0, 13.0, 13.1, 13.1], "log10_prefactor": 16.1}, {"step": "2 H* → H2*", "values": "as above"}, {"step": "H2* → H2(g)", "values": "as above"}, {"step": "Ti* → Ti(s)", "times": "1/2", "values": "as above"}, {"step": "TiSi2(s) → TiSi(s) + Si*", "reaction_energy_eV": {"rev-vdW-DF2": 0.1, "r²SCAN+rVV10": 0.0, "optB88-vdW": -0.03, "RPBE": 0.07}}, {"step": "1/2 Ti(s) + Si* → 1/2 TiSi2(s)", "values": "as above"}]}, "by_thermodynamics": {"about": "Each reactant's most favourable overall reaction by itself or with the film, whatever its rate, among the calculated solids and this network's gases, by rev-vdW-DF2's free energy at 300 °C.", "Ti(N(CH3)2)2Cl2": {"reaction": "11/6 TiSi2(s) + Ti(N(CH3)2)2Cl2(g) → 11/3 SiC(s) + 1/3 TiC(s) + 2 TiN(s) + 1/2 TiCl4(g) + 6 H2(g)", "electronic energy, and free energy at 200, 300 and 400 °C with each gas at 1 bar, in eV": {"rev-vdW-DF2": [-4.0, -7.86, -8.39, -8.93], "r²SCAN+rVV10": [-4.29, -8.15, -8.68, -9.22], "optB88-vdW": [-4.66, -8.53, -9.05, -9.59], "RPBE": [-1.67, -5.54, -6.07, -6.61]}, "agreement": "The functionals agree on the sign at 300 °C, where they differ by up to 2.98 eV, or 37% of its mean size."}, "Si2H6": {"reaction": "Si2H6(g) → 2 Si(s) + 3 H2(g)", "electronic energy, and free energy at 200, 300 and 400 °C with each gas at 1 bar, in eV": {"rev-vdW-DF2": [-0.58, -1.56, -1.74, -1.92], "r²SCAN+rVV10": [-0.48, -1.46, -1.64, -1.82], "optB88-vdW": [-0.52, -1.49, -1.67, -1.86], "RPBE": [-0.12, -1.1, -1.28, -1.46]}, "agreement": "The functionals agree on the sign at 300 °C, where they differ by up to 0.46 eV, or 29% of its mean size."}}, "decomposition_in_the_gas": {"method": "Single points in Gaussian bases in our DFT code, on PBE0-D3(BJ) structures, for the single steps that a search with the learned potential OrbMol-v2 found likeliest. Saddles have transition-state theory's rates, and bonds that break without one a ceiling, from rejoining at every collision. The rates are for 10 Pa of the vapour in 100 Pa of N2, and are forward ones alone, so less is lost where the products rejoin. Surfaces, chains and routes of several steps aren't counted, and can be far faster. Against 5 measured rates of silanes' and aluminium alkyls' eliminations at high pressure, the rates were off by a mean factor of 18.1 in ωB97M-V, 19.8 in PBE0-D3(BJ) and 86.0 in r²SCAN-D4. As free-energy barriers, in ωB97M-V, 8 differences between them of over 0.2 eV (0.68 on average) were 29% off, and 100% had the right sign. So ωB97M-V missed our pass mark (tenfold, with differences under 50% off and 85% right in sign). No transition metal's rate was checked, nor the slowing at low pressure. These rates aren't in the simulation.", "Ti(N(CH3)2)2Cl2": {"fastest_at_400_°C": "Ti(N(CH3)2)2Cl2 → Ti(CH3NCH2)Cl2 + HN(CH3)2", "log10 of the calculated channels' forward rate per second at 200, 300 and 400 °C": {"ωB97M-V": [-5.5, -2.4, -0.1], "PBE0-D3(BJ)": [-4.7, -1.2, 0.9], "r²SCAN-D4": [-6.1, -1.7, 0.5], "ωB97M(2)": [-5.4, -2.3, -0.1], "CCSD(T)": [-5.7, -2.2, 0.0]}}, "Si2H6": {"fastest_at_400_°C": "Si2H6 → SiH4 + SiH2", "doubts": ["Some of these results are doubtful; see the notes after them."], "log10 of the calculated channels' forward rate per second at 200, 300 and 400 °C": {"ωB97M-V": [-7.6, -3.8, -1.2], "PBE0-D3(BJ)": [-9.8, -5.4, -2.5], "r²SCAN-D4": [-9.9, -5.5, -2.6], "ωB97M(2)": [-8.0, -4.1, -1.5], "CCSD(T)": [-8.0, -4.1, -1.5]}, "notes_on_the_results": {"doubts": ["This molecule is one of the check's. At 327 °C and high pressure, ωB97M-V's rate for single molecules is 25 times too fast."]}}}}, "simulated_growth": {"about": "Simulated every 25 °C. Growth is the metal's atoms a nm² in the last cycle, and counts from 0.15. It's unlimited, as in chemical vapour deposition, if it's over 30 or if a dose of the precursor by itself still deposits over a quarter as much after 200 to 1,900 s of it, on the shared steps, which lack any traps or routes that this cycle's add. That deposit may then still be changing, by tenfold or more. What one reactant deposits otherwise is named at about that share, and etching is a net loss of the metal. Such rates assume an endless supply of gas. Self-limited growth needn't be saturated, since the cycle may clear the residues that stop a reactant by itself. A window is where growth is self-limited, the metal's share of the deposit is within 9 at.% of the film's, the precursor doesn't go on depositing with its residues, and no foreign solid is named. One is named only if it's favoured at the end of every dose (in unlimited growth, of the precursor's), among the elements and the incomplete set of compounds, nearly all binary, that were calculated. The face also has to hold over one atom a nm² of each of its foreign elements, even if only in whole ligands, so a solid may be favoured within a window too. Of several, the one that gains most for each of its atoms is named, though another may be more stable. All four functionals put every checked deposition from a halide, a carbonyl or RuO4 too far uphill, by about half of its enthalpy's mean size, so a lack of growth, or etching, may be false even where they agree.", "doubt": "Any metal from the precursor by itself grows at this compound face's rates, though it would soon cover the face, so such growth may be false. The precursor's carbon has no sink in the model's main runs, so any that stays shuts the face, and limits the growth by assumption. A lack of deposition by the precursor alone, or a window's upper end, is therefore no sign that it's stable. In the other limit, if its carbon can also become graphite with no barrier, which may be too easy, the precursor alone first goes on depositing at 175 °C in rev-vdW-DF2. Only bare C atoms and chains become graphite, so any other fragments can jam the face, and delay that by over 100 K. ", "rev-vdW-DF2": {"outcomes": {"50 to 250 °C": "no growth of TiSi2, with solid Si3N4 favoured", "275 to 375 °C": "no growth of TiSi2, with solid Si3N4 favoured; the precursor by itself deposits more if its residues can form TiC", "400 °C": "self-limited growth, with solid Si3N4 favoured; the precursor by itself deposits more if its residues can form TiC", "425 to 525 °C": "self-limited growth, with solid SiC favoured; the precursor by itself deposits more if its residues can form TiC", "550 to 650 °C": "no growth of TiSi2, with solid SiC favoured; the precursor by itself deposits more if its residues can form TiC"}, "°C": [100, 150, 200, 250, 300, 350, 400], "Ti in a cycle": [0, 0, 0, 0.0099, 0.044, 0.1, 0.22], "Si in a cycle": [0, 0, 0, 0.02, 0.087, 0.2, 0.43], "Ti from the precursor alone, with no sink for its carbon": [0, 0.03, 0.018, 0.011, 0.006, 0.0079, 0.0077], "the same if its residues can form solids": [0, 0.03, 0.015, 0.06, 0.38, 4.2, 14], "Ti from the precursor alone, if its residues can form solids, and its carbon graphite, with no barrier": [0, 0.057, 0.075, 0.14, 0.98, 10, 40], "still_changing_in_the_last_cycle": "275 to 350 and 425 to 650 °C", "earlier_cycles_that_did_grow_where_the_last_doesn't,_if_ten_or_more": {"300 °C": 11, "325 °C": 24, "350 °C": 34, "375 °C": 98}, "C left in broken ligands by its first dose": [8.8, 7.8, 6.6, 4.4, 2.3, 2.3, 2.3], "at_375_°C_where_the_cycles_give_no_growth": {"left_on_each_nm2": {"Si*": 15, "C*": 2.7, "N*": 1.2}, "most_limiting_step": "Ti(N(CH3)2)2Cl2* → Ti(N(CH3)2)2Cl* + Cl*, in the dose and purge of Ti(N(CH3)2)2Cl2. Its barrier on the bare face is 0.13 eV. Made ten times faster both ways, it raises the growth a few cycles later from 0.15 to 0.59, the most of 16 tried that pile up no residue. Over the last 20 of 200 more cycles the mean growth is 0.46 with that haste, and 0.13 without."}}, "r²SCAN+rVV10": {"outcomes": {"50 to 300 °C": "no growth of TiSi2, with solid Si3N4 favoured", "325 to 375 °C": "no growth of TiSi2, with solid Si3N4 favoured; the precursor by itself deposits more if its residues can form TiC", "400 to 450 °C": "self-limited growth, with solid Si3N4 favoured; the precursor by itself deposits more if its residues can form TiC", "475 to 625 °C": "self-limited growth, with solid SiC favoured; the precursor by itself deposits more if its residues can form TiC", "650 °C": "no growth of TiSi2, with solid SiC favoured; the precursor by itself deposits more if its residues can form TiC"}, "°C": [100, 150, 200, 250, 300, 350, 400], "Ti in a cycle": [0, 0.0051, 0, 0, 0.015, 0.076, 0.24], "Si in a cycle": [0, 0.01, 0.0066, 0.0058, 0.03, 0.15, 0.49], "Ti from the precursor alone, with no sink for its carbon": [0, 0, 0.025, 0, 0, 0, 0.0097], "the same if its residues can form solids": [0, 0, 0.025, 0.043, 0.12, 0.56, 4.9], "Ti from the precursor alone, if its residues can form solids, and its carbon graphite, with no barrier": [0, 0, 0.074, 0, 0.36, 2.1, 12], "still_changing_in_the_last_cycle": "175, 225, 275, 375 to 400 and 475 to 650 °C", "earlier_cycles_that_did_grow_where_the_last_doesn't,_if_ten_or_more": {"350 °C": 16, "375 °C": 88}, "C left in broken ligands by its first dose": [5.7, 9.2, 8.6, 5.2, 2.6, 2.3, 2.3], "at_375_°C_where_the_cycles_give_no_growth": {"left_on_each_nm2": {"Si*": 15, "C*": 3.0, "N*": 1.5}, "most_limiting_step": "N(CH3)2* → CH3NCH2* + H*, in the dose and purge of Ti(N(CH3)2)2Cl2. Its barrier on the bare face is 1.45 eV. Made ten times faster both ways, it raises the growth a few cycles later from 0.14 to 0.32, the most of 17 tried that pile up no residue. Over the last 20 of 200 more cycles the mean growth is 0.17 with that haste, and 0.1 without."}}, "optB88-vdW": {"outcomes": {"50 to 250 °C": "no growth of TiSi2, with solid Si3N4 favoured", "275 to 350 °C": "no growth of TiSi2, with solid Si3N4 favoured; the precursor by itself deposits more if its residues can form TiC", "375 to 450 °C": "self-limited growth, with solid Si3N4 favoured; the precursor by itself deposits more if its residues can form TiC", "475 to 600 °C": "self-limited growth, with solid SiC favoured; the precursor by itself deposits more if its residues can form TiC", "625 to 650 °C": "no growth of TiSi2, with solid SiC favoured; the precursor by itself deposits more if its residues can form TiC"}, "°C": [100, 150, 200, 250, 300, 350, 400], "Ti in a cycle": [0, 0, 0, 0.014, 0.062, 0.19], "Si in a cycle": [0, 0, 0, 0.028, 0.12, 0.26, 0.38], "Ti from the precursor alone, with no sink for its carbon": [0, 0.02, 0.015, 0, 0.023, 0.02, 0.011], "the same if its residues can form solids": [0, 0.024, 0.022, 0.051, 0.93, 4.8, 22], "Ti from the precursor alone, if its residues can form solids, and its carbon graphite, with no barrier": [0, 0.027, 0.014, 0.15, 2.1, 12, 57], "still_changing_in_the_last_cycle": "275 to 400 and 450 to 650 °C", "earlier_cycles_that_did_grow_where_the_last_doesn't,_if_ten_or_more": {"300 °C": 12, "325 °C": 50, "350 °C": 78}, "C left in broken ligands by its first dose": [6.9, 7.3, 5.6, 5.2, 2.4, 2.3, 2.3], "at_350_°C_where_the_cycles_give_no_growth": {"left_on_each_nm2": {"Si*": 15, "C*": 2.7, "N*": 1.4}, "most_limiting_step": "Ti(N(CH3)2)2Cl2* → Ti(N(CH3)2)2Cl* + Cl*, in the dose and purge of Ti(N(CH3)2)2Cl2. Its barrier on the bare face is 0.13 eV. Made ten times faster both ways, it raises the growth a few cycles later from 0.13 to 0.28, the most of 15 tried that pile up no residue. Over the last 20 of 200 more cycles the mean growth is 0.19 with that haste, and 0.085 without."}}, "RPBE": {"outcomes": {"50 to 650 °C": "no growth of TiSi2"}, "°C": [100, 150, 200, 250, 300, 350, 400], "Ti in a cycle": [0, 0, 0, 0, 0, 0, 0], "Si in a cycle": [0, 0, 0, 0, 0.0071, 0.02, 0], "Ti from the precursor alone, with no sink for its carbon": [0, 0, 0, 0, 0, 0, 0], "Ti from the precursor alone, if its residues can form solids, and its carbon graphite, with no barrier": [0, 0, 0, 0, 0, 0, 0], "still_changing_in_the_last_cycle": "375 to 400 and 525 °C", "C left in broken ligands by its first dose": [0, 0, 0, 0, 0, 0, 0], "at_400_°C_where_the_cycles_give_no_growth": {"left_on_each_nm2": {"Si*": 4.4}}}, "rev-vdW-DF2, if every adsorbate crowds every other": {"50 °C": "no growth of TiSi2, with solid SiC favoured", "75 to 150 °C": "no growth of TiSi2, with solid Si3N4 favoured", "175 to 200 °C": "no growth of TiSi2, with solid C favoured", "225 to 300 °C": "no growth of TiSi2, with solid Si3N4 favoured", "325 to 500 °C": "no growth of TiSi2", "525 to 650 °C": "no growth of TiSi2; the precursor by itself deposits more if its residues can form TiC"}, "rev-vdW-DF2, if a metal atom can join or leave the film with one halogen, as at a kink": {"50 to 250 °C": "no growth of TiSi2, with solid Si3N4 favoured", "275 to 350 °C": "no growth of TiSi2, with solid Si3N4 favoured; the precursor by itself deposits more if its residues can form TiC", "375 to 400 °C": "self-limited growth, with solid Si3N4 favoured; the precursor by itself deposits more if its residues can form TiC", "425 to 525 °C": "self-limited growth, with solid SiC favoured; the precursor by itself deposits more if its residues can form TiC", "550 to 650 °C": "no growth of TiSi2, with solid SiC favoured; the precursor by itself deposits more if its residues can form TiC"}}, "one_simulated_cycle": {"about": "Cycle 100 of rev-vdW-DF2's simulation at 400 °C, on each nm². Only the largest amounts are given.", "doses": [{"dose": "Ti(N(CH3)2)2Cl2", "gases_given_off_less_taken_up": {"CH3NCH2(g)": 0.43, "H2(g)": 0.22, "Ti(N(CH3)2)2Cl2(g)": -0.22, "SiCl2(g)": 0.21}, "left_after_its_purge": {"Si*": 14, "C*": 2.8, "N*": 1.1}, "change_in_solids": {"TiSi2(s)": 0.21}}, {"dose": "Si2H6", "gases_given_off_less_taken_up": {"H2(g)": 0.97, "Si2H6(g)": -0.32}, "left_after_its_purge": {"Si*": 15, "C*": 2.8, "N*": 1.1}, "change_in_solids": {}}]}, "simulated_window_up_to_400_°C": {"rev-vdW-DF2": "none", "r²SCAN+rVV10": "none", "optB88-vdW": "none", "RPBE": "none", "agreement": "No functional has one.", "rev-vdW-DF2, if every adsorbate crowds every other": "none", "rev-vdW-DF2, if a metal atom can join or leave the film with one halogen, as at a kink": "none", "self-limited growth, without the window's other conditions": {"rev-vdW-DF2": "400 °C", "r²SCAN+rVV10": "400 °C", "optB88-vdW": "375 to 400 °C", "RPBE": "none"}}}